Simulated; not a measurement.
{"formula": "Mn2NiGa", "space_group": "I-4m2", "property": "magnetocrystalline anisotropy and orbital moments", "method": {"name": "r²SCAN with spin–orbit coupling, in the projected form, by second variation, summed by tetrahedra", "program": "dft", "known_error": "On 20 ferromagnetic metals in our tests, given their measured structures and orders, it had the measured easy direction for 16 and the anisotropy constant within a factor of two for 10, but another order can reverse its sign. r²SCAN has no unique form for spins that can tilt. On 60 random magnets with small cells, in the DFT code but with smearing, older PAW data and coarser k-meshes, the spin–orbit part in its multicollinear form, which we trust less, differed from the projected form's by a median of 21%, and had the other sign for 6. In the projected form, second variation came within 10% of self-consistent runs for 56 of the 58 of those that had both."}, "notes": ["In the calculated order, spins are opposed in all of the Mn1–Mn2 pairs at 2.59 Å. An element's sites are numbered as they come in the structure. The real crystal's pattern can be another.", "The anisotropy is for 0 K, and includes the dipolar energy. We haven't tested the orbital moments against measurements.", "The remaining notes are on the crystal's structure and ground state.", "r²SCAN can give a metal moments that are too large, or that the real one lacks, and can choose the wrong order.", "r²SCAN's large moments on Mn made several metals' volumes over 5% too large in our tests."], "caution": "Some of these results are doubtful; see the notes after them.", "structure": {"cell": {"a": 3.852, "c": 6.908}, "sites": [["Mn", "2a", 0, 0, 0], ["Mn", "2c", 0, 0.5, 0.25], ["Ni", "2b", 0, 0, 0.5], ["Ga", "2d", 0, 0.5, 0.75]], "relaxed_in": "r²SCAN", "starting_structure": "a calculated one from the Alexandria database"}, "values": {"anisotropy_constant_MJ_per_m3": 0.04, "anisotropy_energy_meV_per_magnetic_atom": 0.0064, "easy_axis": "c", "direction_is_clear_of_the_k_point_error": false, "spin_magnetisation_T": 0.14, "orbital_moments_μB": {"spins along c": {"Mn1": 0.014, "Mn2": 0.018, "Ni": 0.021}, "spins along a": {"Mn1": 0.013, "Mn2": 0.012, "Ni": 0.011}}}, "ground_state": {"method": "r²SCAN", "program": "dft", "energy_above_hull_meV_per_atom": 26, "magnetic_order": "ferrimagnetic"}, "notes_on_the_results": {"notes": ["Spin–orbit coupling is added to the collinear state by second variation. In r²SCAN the spin moments within atomic spheres are Mn1 −3.31, Mn2 3.64, Ni 0.22 μB.", "The easy axis comes out as c. Spins at right angles to it, along a, cost 0.0064 meV per magnetic atom more, so K = 0.040 MJ/m³, to within about 0.053 from the k-points and how they are summed. K is too near its error, so which direction is easier isn't settled.", "In meV per magnetic atom, the energy along a less that along c is made of +0.0312 from spin–orbit coupling in second variation with smearing, +0.0007 from removing the smearing and −0.0256 from the dipolar fields between the atoms (without a sample's shape). Half the change in each element's spin–orbit energy is Mn +0.0881, Ni −0.0488, Ga −0.0073. That splits what two elements cause together equally between them, and would add up to the first part if second order were exact.", "Orbital moments are means over a site's atoms, projected on orthogonalised (Löwdin) atomic orbitals, in second variation, and positive where parallel to the atom's spin.", "The anisotropy field 2|K|/M would be 0.71 T and the hardness 1.59, but no field, magnetic hardness or energy product is given as a value, since K's sign isn't settled.", "The dipolar part is summed over the spin density of the run without spin–orbit coupling. It leaves out each atom's field on itself, taking an atom to be all the points that lie nearest to it. With touching spheres as the atoms, it would be −0.0239 meV per magnetic atom, in place of −0.0256.", "In its projected form, r²SCAN sees the spin density only along the direction that is being tested, so a tilt of the spins away from that direction has no exchange field.", "The finest k-mesh has 6,912 points. The directions' energies are summed on it by tetrahedra, which have no smearing but converge more slowly with the k-mesh. The density, the spin and orbital moments and the elements' shares have a Gaussian smearing of 0.1 eV. The PAW data and the cutoff, of 528 eV, are the defaults of the DFT code."]}, "run_times": {"this_property": ["r²SCAN single point (4 atoms, 864 k-points, spin-polarised): 18 s on 4 vCPUs (Intel Xeon).", "NumPy and SciPy, dipolar sum over the spin density: 2 s on 4 vCPUs (Intel Xeon).", "r²SCAN single point with force-theorem magnetic anisotropy, continued from the converged state (4 atoms, 864 k-points, 6,912-point k-mesh for the non-self-consistent bands, spin-polarised): 2.0 min on 4 vCPUs (Intel Xeon).", "Together these used 9.5 vCPU-minutes."]}}